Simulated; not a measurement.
{"material": "amorphous SiO₂/largely crystalline HfO₂ with an oxide layer of Tl, at 10.9×10¹⁴ cations/cm²", "family": "thinner and thicker dipole layers between amorphous silica and largely crystalline hafnia", "design": {"dopant": "Tl", "codopant": null, "share": 50, "cations": 12}, "added_cations_1e14_per_cm2": {"Tl": 10.88}, "method": "Learned potentials made this structure. NEP89 quenched the two films, and PET-MAD relaxed them, and then, with every mass set to 25 u, melted the middle of the stack at 5000 K, held it at 3200 K for 4.5 ps, cooled it to 1400 K in 9 ps and then to 100 K, and relaxed it. r²SCAN at 500 eV (PAW, Γ point, dipole correction) then relaxed it for up to 12 steps, towards 0.12 eV/Å. Atoms tagged 0 stayed where the potentials put them, and those tagged 2 moved as one body. The undoped stacks' and crystalline oxides' values were calculated beforehand in the DFT code, with the same PAW files. A threshold shift is the vacuum step of a blank, which is the same stack with a layer of HfO₂, less this stack's. The blank's layer has as many cations as this one. What HSE06 adds to the blank is taken from a blank with eight. No cell was tested for whether bonds still join the silica to the hafnia.", "check_against_measurements": "At this dose the method failed its check. With La, Al and Y, mean shifts from the blank were 0.37 V off, where predicting no shift gives 0.29, though the three came out in the measured order. From the stack with no layer, which wasn't the check's zero, they were 0.20 V off. The measured values were interpolated or scaled from other doses, and the other elements and quantities are unchecked at this one. No measured shift was compared for Tl.", "limits": "There is no silicon channel, gate metal or fixed charge, and the layer was put at the interface by hand. The potentials have no explicit long-range electrostatics. PET-MAD's energies favour large dipoles more than r²SCAN's do, so it probably exaggerates differences between layers. The slab's free faces can set its gap. The melt's height is fixed by an assumed volume for each oxide, which the added thickness mostly repeats.", "note": "This is one small glass. Its step scatters from glass to glass by 0.6 to 1.2 V, depending on the layer, so only the mean of many is a prediction. A state's shares are as the DFT code divides it among the atoms, and another division would give other shares.", "zero_of_the_shifts": "The blank only adds HfO₂ to HfO₂, which should shift nothing, yet its vacuum step lies 0.41 ± 0.05 V from that of the stack with no layer, for an unknown cause. So the zero of these shifts is unsure by about that much, and those from the blank were mostly more negative than the measured ones.", "threshold_shift_of_all_cells_V": {"mean": -1.462, "standard_error": 0.076, "cells": 119, "mean_from_the_stack_with_no_layer": -1.042}, "r2SCAN": {"vacuum_step_hafnia_less_silica_eV": -0.397, "slab_gap_eV": 2.841, "highest_filled_state_shares": {"O": 0.58, "Si": 0.02, "Hf": 0.02, "Tl": 0.38}, "lowest_empty_state_shares": {"O": 0.28, "Si": 0.01, "Hf": 0.04, "Tl": 0.67}, "threshold_shift_V": -1.407, "largest_force_left_eV_per_angstrom": 0.551, "dopants": {"Tl": {"effective_coordination_number": 3.25, "oxygen_bond_angstrom": 2.58, "share_of_its_oxygens_on_Si": 0.3, "share_of_its_oxygens_on_Hf": 0.77}}, "Si_O_Si_bridges": 46, "oxygens_on_one_Si": 4, "O_O_bonds": 0}, "structure_from_the_learned_potentials": {"cell_angstrom": [10.5, 10.5, 31.0], "elements": "O O Si O O O O O O Si Si O Si Si Si O O O Si O O O Si O O O Si Si O O Si O O O Si O Si O O Si O O O O O Si O Si O Si Si O O Si Si Si O O O O O Si O O O O Si Si O O O O Hf Hf O Hf O O Hf O Hf O O Hf Hf O Hf O Hf O O O O O O Hf O O O O O Hf O Hf O O Hf Hf O O Hf O O O O O O O O O Hf O O O O Hf O O Hf Hf Hf O O Hf O Hf Hf O O O O O Hf O Tl O O Tl O O O Tl Tl Tl Tl O Tl Tl Tl Tl Tl Tl", "tags": "100001000111110101000100000111101001000111011101100111001001000100101010111212121111222121222211111122111121212122212122121122121111222222221122111111111111111111", "positions_angstrom": [[5.105, 4.336, 10.43], [2.27, 1.735, 8.689], [4.449, 5.534, 6.491], [8.019, 7.15, 5.499], [8.524, 3.012, 6.723], [8.637, 4.645, 11.29], [5.318, 6.712, 5.75], [0.569, 9.319, 8.939], [6.514, 10.289, 7.989], [2.807, 0.746, 9.878], [0.799, 7.637, 12.696], [5.75, 8.443, 9.943], [0.075, 2.821, 12.782], [1.588, 0.247, 12.561], [6.81, 8.898, 8.806], [9.069, 3.182, 13.391], [5.598, 1.404, 6.126], [8.318, 9.06, 9.456], [6.651, 0.181, 6.391], [6.735, 7.722, 7.697], [9.37, 0.597, 8.142], [3.081, 0.515, 13.156], [8.494, 4.187, 7.836], [1.124, 5.967, 8.614], [9.398, 8.479, 7.19], [2.342, 7.92, 7.468], [1.857, 1.486, 7.101], [9.1, 3.241, 10.411], [4.128, 1.016, 10.786], [1.928, 6.503, 13.155], [8.062, 4.418, 12.826], [7.057, 4.287, 8.536], [3.786, 4.622, 12.766], [2.818, 5.676, 6.397], [5.484, 4.293, 8.881], [8.193, 5.632, 13.843], [4.62, 2.615, 6.624], [8.17, 0.663, 5.954], [8.886, 5.684, 7.42], [4.528, 7.826, 10.857], [3.176, 7.211, 10.145], [1.248, 9.194, 12.846], [1.88, 10.378, 6.869], [5.218, 6.587, 11.726], [10.495, 2.838, 11.182], [1.719, 6.41, 10.115], [4.791, 5.529, 8.087], [2.214, 5.002, 12.547], [4.164, 9.042, 11.858], [1.972, 9.331, 8.103], [1.638, 6.504, 7.148], [7.952, 2.182, 10.585], [0.555, 1.324, 13.266], [5.156, 4.936, 11.919], [9.27, 1.555, 6.819], [6.573, 7.714, 6.077], [0.66, 7.287, 11.056], [0.367, 1.914, 6.542], [4.869, 4.063, 5.892], [5.741, 0.475, 12.938], [4.868, 2.918, 8.225], [9.285, 6.987, 6.537], [3.149, 9.836, 9.095], [6.416, 4.262, 12.692], [9.59, 3.572, 8.864], [6.321, 9.27, 5.604], [4.398, 0.17, 12.195], [9.541, 9.507, 8.446], [1.607, 0.524, 10.965], [3.066, 2.214, 6.304], [1.945, 5.036, 10.946], [0.346, 6.641, 6.146], [4.898, 4.584, 21.179], [8.283, 4.67, 21.308], [10.083, 5.771, 21.881], [3.205, 0.739, 23.964], [5.314, 0.789, 19.738], [8.455, 9.83, 23.485], [5.246, 9.952, 21.358], [6.704, 7.425, 25.498], [9.469, 4.606, 18.379], [3.445, 1.602, 17.652], [3.751, 3.222, 20.331], [7.111, 1.889, 19.211], [10.204, 5.986, 23.975], [3.201, 4.612, 25.449], [8.458, 3.322, 25.072], [9.337, 6.077, 16.79], [4.956, 8.573, 25.069], [7.023, 0.738, 17.435], [1.456, 7.102, 23.683], [4.953, 1.857, 23.678], [4.955, 7.104, 23.681], [3.203, 9.862, 25.432], [8.189, 5.888, 19.688], [8.57, 10.071, 21.363], [6.781, 0.666, 21.907], [10.302, 0.649, 21.906], [8.496, 0.681, 19.723], [5.173, 5.779, 19.585], [10.203, 7.424, 25.498], [3.205, 5.985, 23.975], [1.719, 0.301, 19.601], [1.34, 6.176, 21.03], [5.062, 9.587, 16.127], [6.739, 7.3, 15.779], [6.704, 5.989, 23.972], [3.417, 1.443, 19.58], [10.209, 2.172, 25.492], [9.356, 3.508, 20.129], [8.455, 8.576, 25.07], [7.042, 8.688, 21.388], [8.46, 4.581, 23.492], [1.459, 1.856, 23.673], [1.45, 9.828, 23.485], [6.655, 3.428, 20.717], [6.707, 9.868, 25.441], [3.317, 0.302, 21.688], [4.96, 9.829, 23.486], [10.21, 4.614, 25.45], [1.311, 9.802, 21.251], [3.205, 2.169, 25.498], [2.013, 7.992, 20.75], [10.032, 8.819, 20.839], [4.95, 4.578, 23.493], [4.954, 3.321, 25.074], [6.609, 5.861, 21.837], [6.705, 4.615, 25.443], [6.9, 9.255, 16.856], [6.592, 7.227, 20.092], [8.634, 7.096, 15.247], [3.172, 5.639, 21.768], [8.453, 7.105, 23.681], [10.207, 0.737, 23.965], [6.705, 2.175, 25.495], [1.455, 8.572, 25.07], [6.705, 0.739, 23.967], [3.207, 7.422, 25.501], [10.204, 9.866, 25.44], [8.456, 1.856, 23.679], [4.858, 8.422, 20.167], [0.259, 3.605, 17.302], [1.458, 3.321, 25.071], [1.455, 4.577, 23.49], [8.177, 7.373, 11.639], [1.212, 3.92, 13.251], [8.648, 9.032, 15.877], [8.011, 0.398, 12.073], [7.808, 3.388, 17.953], [9.994, 7.485, 13.596], [7.2, 8.255, 18.502], [5.376, 1.544, 15.46], [5.98, 4.976, 17.138], [3.436, 7.42, 18.701], [9.165, 1.593, 16.365], [0.735, 5.658, 19.241], [0.948, 2.848, 21.135], [1.972, 2.554, 15.976], [1.376, 5.714, 16.542], [4.579, 7.666, 14.708], [10.067, 8.399, 18.383], [2.749, 9.955, 16.7]]}, "structure_after_r2SCAN": {"cell_angstrom": [10.5, 10.5, 31.0], "elements": "O O Si O O O O O O Si Si O Si Si Si O O O Si O O O Si O O O Si Si O O Si O O O Si O Si O O Si O O O O O Si O Si O Si Si O O Si Si Si O O O O O Si O O O O Si Si O O O O Hf Hf O Hf O O Hf O Hf O O Hf Hf O Hf O Hf O O O O O O Hf O O O O O Hf O Hf O O Hf Hf O O Hf O O O O O O O O O Hf O O O O Hf O O Hf Hf Hf O O Hf O Hf Hf O O O O O Hf O Tl O O Tl O O O Tl Tl Tl Tl O Tl Tl Tl Tl Tl Tl", "tags": "100001000111110101000100000111101001000111011101100111001001000100101010111212121111222121222211111122111121212122212122121122121111222222221122111111111111111111", "positions_angstrom": [[5.162, 4.3, 10.432], [2.27, 1.735, 8.689], [4.449, 5.534, 6.491], [8.019, 7.15, 5.499], [8.524, 3.012, 6.723], [8.742, 4.669, 11.303], [5.318, 6.712, 5.75], [0.569, 9.319, 8.939], [6.514, 10.289, 7.989], [2.837, 0.748, 9.872], [1.037, 7.634, 12.581], [5.777, 8.446, 9.942], [0.202, 2.855, 12.788], [1.687, 0.261, 12.569], [6.81, 8.898, 8.806], [9.199, 3.207, 13.388], [5.598, 1.404, 6.126], [8.321, 9.056, 9.444], [6.651, 0.181, 6.391], [6.735, 7.722, 7.697], [9.37, 0.597, 8.142], [3.205, 0.496, 13.112], [8.494, 4.187, 7.836], [1.124, 5.967, 8.614], [9.398, 8.479, 7.19], [2.342, 7.92, 7.468], [1.857, 1.486, 7.101], [9.177, 3.256, 10.435], [4.183, 0.997, 10.739], [2.23, 6.563, 13.016], [8.178, 4.418, 12.838], [7.057, 4.287, 8.536], [3.905, 4.558, 12.741], [2.818, 5.676, 6.397], [5.484, 4.293, 8.881], [8.276, 5.613, 13.898], [4.62, 2.615, 6.624], [8.17, 0.663, 5.954], [8.886, 5.684, 7.42], [4.574, 7.776, 10.828], [3.301, 7.13, 10.025], [1.297, 9.215, 12.848], [1.88, 10.378, 6.869], [5.298, 6.555, 11.679], [10.587, 2.861, 11.184], [1.836, 6.376, 10.062], [4.791, 5.529, 8.087], [2.36, 5.006, 12.493], [4.106, 8.985, 11.781], [1.972, 9.331, 8.103], [1.638, 6.504, 7.148], [8.031, 2.198, 10.616], [0.706, 1.371, 13.286], [5.266, 4.919, 11.909], [9.27, 1.555, 6.819], [6.573, 7.714, 6.077], [0.849, 7.335, 10.96], [0.367, 1.914, 6.542], [4.869, 4.063, 5.892], [5.882, 0.273, 12.761], [4.868, 2.918, 8.225], [9.285, 6.987, 6.537], [3.149, 9.836, 9.095], [6.535, 4.275, 12.681], [9.59, 3.572, 8.864], [6.321, 9.27, 5.604], [4.476, 0.086, 12.11], [9.541, 9.507, 8.446], [1.654, 0.538, 10.973], [3.066, 2.214, 6.304], [2.053, 5.003, 10.897], [0.346, 6.641, 6.146], [6.396, 4.446, 20.694], [9.814, 4.511, 20.814], [11.627, 5.555, 21.316], [4.747, 0.545, 23.395], [6.822, 0.746, 19.269], [9.997, 9.637, 22.916], [6.803, 9.776, 20.767], [8.246, 7.232, 24.93], [10.768, 4.323, 17.821], [4.879, 1.555, 17.14], [5.254, 3.134, 19.764], [8.683, 1.793, 18.975], [11.747, 5.793, 23.406], [4.743, 4.418, 24.88], [10.0, 3.128, 24.503], [10.572, 5.817, 16.379], [6.498, 8.38, 24.5], [8.452, 0.599, 17.182], [2.998, 6.909, 23.114], [6.496, 1.663, 23.11], [6.497, 6.911, 23.112], [4.745, 9.669, 24.863], [9.733, 5.702, 19.193], [10.111, 9.719, 20.76], [8.352, 0.469, 21.275], [11.802, 0.379, 21.326], [10.114, 0.493, 19.226], [6.708, 5.658, 19.125], [11.745, 7.231, 24.929], [4.747, 5.792, 23.406], [3.246, 0.142, 19.04], [2.855, 6.076, 20.458], [6.226, 9.378, 16.248], [7.711, 6.925, 16.448], [8.246, 5.795, 23.403], [4.932, 1.34, 19.063], [11.751, 1.978, 24.923], [10.686, 3.187, 19.619], [9.997, 8.382, 24.501], [8.438, 8.428, 21.05], [10.002, 4.387, 22.923], [3.001, 1.662, 23.104], [2.992, 9.634, 22.916], [8.12, 3.275, 20.375], [8.249, 9.674, 24.872], [4.853, 0.098, 21.118], [6.502, 9.635, 22.917], [11.752, 4.421, 24.881], [2.886, 9.622, 20.704], [4.747, 1.975, 24.93], [3.67, 7.862, 20.163], [11.634, 8.485, 20.344], [6.493, 4.385, 22.924], [6.496, 3.128, 24.505], [8.16, 5.715, 21.3], [8.248, 4.421, 24.874], [8.081, 9.147, 16.994], [8.19, 7.048, 19.604], [9.332, 6.809, 15.242], [4.674, 5.503, 21.222], [9.996, 6.912, 23.112], [11.749, 0.543, 23.396], [8.247, 1.981, 24.926], [2.997, 8.378, 24.501], [8.247, 0.546, 23.398], [4.75, 7.229, 24.932], [11.746, 9.672, 24.871], [9.998, 1.662, 23.11], [6.632, 8.479, 19.18], [1.602, 3.331, 16.798], [3.0, 3.127, 24.502], [2.997, 4.383, 22.921], [8.293, 7.448, 11.741], [1.332, 3.976, 13.227], [9.347, 8.788, 15.535], [8.166, 0.426, 12.109], [9.071, 3.247, 17.567], [10.241, 7.222, 13.389], [9.274, 8.374, 18.473], [6.799, 1.365, 15.403], [6.87, 4.527, 16.88], [5.01, 7.246, 18.072], [10.96, 0.858, 16.64], [2.187, 5.47, 18.724], [2.368, 2.643, 20.487], [3.463, 2.66, 15.38], [2.677, 5.679, 16.198], [5.827, 7.56, 14.758], [11.602, 8.071, 17.907], [3.857, 9.968, 16.339]]}, "run_times": ["melt and quench of 2 cells with the learned potential PET-MAD, 64 runs (162 atoms): 2,665 to 5,609 s each on 4 vCPUs (AMD EPYC, Intel Xeon).", "r²SCAN relaxation, 119 runs (162 atoms): 107 to 829 s each on 16 vCPUs (AMD EPYC, Intel Xeon).", "HSE06 single point, 4 runs (162 atoms): 426 to 900 s each on 16 vCPUs (AMD EPYC, Intel Xeon)."]}